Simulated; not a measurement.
{"formula": "BaPuF5", "space_group": "P4/mmm", "property": "refractive index and optical absorption", "method": {"name": "r²SCAN by independent particles, moved to HSE06's gap, without excitons, local fields, phonons or spin–orbit coupling", "program": "dft", "known_error": "In our test on PbTe, whose gap spin–orbit coupling nearly closes, this method falsely made it a solar cell of 28% efficiency."}, "notes": ["Spin–orbit coupling, which is left out, splits a partly filled f shell, and may change the gap and this spectrum markedly.", "The onsets share the error of HSE06's gap. We have no test on such magnets, and in our tests on four magnetic dioxides of actinides HSE06 missed the measured gap by 0.3 eV on average.", "The remaining notes are on the crystal's structure and ground state.", "A partly filled 5f shell has several states in r²SCAN, and a calculation can end in one that is up to 0.1 eV per atom above the lowest, with another gap and another ranking of the magnetic orders.", "r²SCAN puts the filled 5f levels of plutonium too high and the empty ones too low, so the real gap may be much wider than r²SCAN's, as it was by 1.5 to 2 eV in our tests of three dioxides.", "The ground state's two gaps alone don't show whether spin–orbit coupling has inverted the bands.", "With spin–orbit coupling a gap in r²SCAN is usually too narrow, unless the bands are inverted, so it needn't be nearer the real one than the gap without.", "r²SCAN can choose the wrong magnetic order, or give one to a crystal that really has none."], "caution": "Some of these results are doubtful; see the notes after them.", "values": {"refractive_index_at_long_wavelengths": 1.6, "electronic_permittivity": 2.54, "refractive_index_at_589_nm": 1.61, "refractive_index_at_589_nm_by_polarisation": {"across c": 1.62, "along c": 1.58}, "birefringence_at_long_wavelengths": 0.033, "birefringence_at_589_nm": 0.036, "abbe_number": 86, "onset_of_direct_absorption_at_1_per_μm_eV": 5.94, "onset_above_band_gap_eV": 2.3, "onset_of_direct_absorption_at_10_per_μm_eV": 6.57, "direct_absorption_at_589_nm_per_μm": 0, "efficiency_of_an_ideal_solar_cell_0.5_μm_thick_by_direct_absorption_percent": 0.0}, "structure": {"cell": {"a": 4.012, "c": 6.556}, "sites": [["Ba", "1a", 0, 0, 0], ["Pu", "1d", 0.5, 0.5, 0.5], ["F", "1c", 0.5, 0.5, 0], ["F", "4i", 0, 0.5, 0.3024]], "relaxed_in": "r²SCAN", "starting_structure": "a calculated one from the Alexandria database"}, "ground_state": {"method": "r²SCAN", "program": "dft", "energy_above_hull_meV_per_atom": 8, "magnetic_order": "antiferromagnetic"}, "notes_on_the_results": {"notes": ["Spin–orbit coupling takes much of r²SCAN's gap, so this spectrum, which lacks it, may be far from the real one.", "Every transition is moved up by 2.96 eV, which makes the least direct gap 3.67 eV, as in HSE06. The band gap in HSE06 is 3.63 eV, and without phonons nothing is absorbed between the two.", "The transition across r²SCAN's least direct gap is forbidden or nearly so: its Kane energy 2|p|²/m is under 0.01 eV. No transition at that point up to 3.0 eV higher has a mean Kane energy of 1 eV.", "Direct absorption that is under 1 per μm, but can still matter in a thick piece, begins at the least direct gap of 3.67 eV.", "Some polarisation reaches 1 per μm at 5.93 eV, and at 6.65 eV all of them do, a spread of 0.72 eV. By axis, it is first reached at 5.93 eV across c and 6.65 eV along c. In between, the strongest absorption falls back to 0.15 per μm, at 6.32 eV.", "Up to 11 eV, the mean ε₂, smoothed by 0.1 eV, has 6 peaks, of which the lowest in energy and the most prominent are 0.34 at 6.1 eV, 0.58 at 7.1 eV, 0.53 at 7.8 eV and 0.51 at 8.8 eV.", "The shift exceeds the gap that it corrects, so the strength of the absorption near the edge is uncertain. Where that absorption is strong, the index is uncertain too, even at long wavelengths. In a magnet one shift for all transitions is crude, and those within an ion's own shell, which colour many such crystals, are missing. With Pu, spin–orbit coupling could lower the edge by anything from almost nothing to about 1.2 eV, and no value from this spectrum is corrected for that. If p, d or f levels of Pu form a band edge, spin–orbit coupling mixes them, which can brighten a weak or forbidden transition, though not one that parity forbids, and can shrink the spread between polarisations. r²SCAN misplaces the f levels of Pu, so the transitions from or to them are unreliable.", "The remaining notes are on the crystal's structure and ground state.", "The ground state's moments on plutonium are the spins alone, without the orbital moments that spin–orbit coupling brings. The real moments on plutonium, and their order, may be quite different, or they may vanish."]}, "run_times": {"this_property": ["HSE06 single point with band energies, 2 runs (14 atoms, 32 k-points, bands at 1 k-point, spin-polarised): 2.0 to 3.0 min each on 16 vCPUs (Intel Xeon).", "PBEsol+U single point, 2 runs (14 atoms, 3×3×3 k-mesh, spin-polarised): 7 to 13 s each on 4 vCPUs (AMD EPYC).", "PBEsol+U search for the lowest filling of the orbitals (14 atoms, 3×3×3 k-mesh, spin-polarised, light settings): 48 s on 4 vCPUs (AMD EPYC).", "r²SCAN single point with independent-particle optics, 2 runs (14 atoms, 192 k-points, spin-polarised): 45 s (1 k-point for the optics, 53 empty bands) and 16 min (79 empty bands, k·p interpolation between the k-points) on 4 vCPUs (AMD EPYC).", "Together these used 2.5 vCPU-hours."]}}